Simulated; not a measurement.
{"title": "the first reaction of Cl₂ near the Sn–Si back bond of (*Si)₂SnCl₂, on Si(100)-(2×1), with one Cl on each dimer atom (after 1 Cl₂)", "sort": "an etchant's first reaction at a bond", "process": "chemical etching, by neutral molecules or atoms in a vacuum, with no ions, light or solvent", "equation": "the surface + Cl₂(g) → Cl (on its neighbour Si41 and the site's own Sn49) + Cl (on the site's own Sn49), with the surface's Si41–Sn49 (the named bond) parted", "notation": "A star marks an atom that is bound to the rest of the solid, a dot a dangling bond, and (g) one molecule or atom in the gas.", "surface": "Si(100)-(2×1), with one Cl on each dimer atom. Sn took the place of the reacting Si atom. The surface had already been through (*Si)₂(*SiCl)SnCl + Cl₂(g) → (*Si)₂SnCl₂ + *SiCl₂. Each earlier step gave the lowest such product that a search found, whatever its barrier.", "molecules": ["Cl₂, chlorine"], "method": {"slab": "The slab was cut from the bulk crystal, with 7 atomic layers and an H-capped back. The lowest 2 layers and their H are held. For this record DFT relaxed all but the 32 held atoms of the slab's 82 (SnSi₅₅H₁₆Cl₁₀), in a periodic cell of 10.87 by 10.87 Å at 90° (1.18 nm²) that is 27.5 Å high. The cell's sides and the held atoms' places were set beforehand, with our DFT code, another plane-wave PAW code.", "dft": "Plane-wave PAW DFT in VASP 6.6.1, with a cutoff of 500 eV, a 2×2 mesh of k-points shifted from Γ by 0.5 and 0.5 of a step, Gaussian smearing of 0.01 eV and a dipole correction. Each gas is one molecule in a box, at the same cutoff. The PAW datasets are VASP's Cl_h, H_GW, Si and Sn_d, whose projectors are applied in real space on slabs. Structures were converged on r²SCAN+rVV10's own forces, to 0.03 eV/Å unless a doubt says otherwise, by our optimiser, in which a learned potential only chooses the next point. Each energy is then a single point from a fresh start, with its total moment held at a whole number. Where a closed shell on a slab had orbitals that polarise easily, or a narrow gap, a start with opposed moments was tried too, and a triplet if that won, if the gap was narrow or, in r²SCAN+rVV10, if one atom had filled and empty levels close together. A molecule with a small gap was tried at other total moments. Other methods began from r²SCAN+rVV10's moments, and on a slab kept an open shell's total. The lowest state is given, and that search can miss a lower one. The values in HSE06-D3(BJ), rev-vdW-DF2 and RPBE are such single points on r²SCAN+rVV10's structures, and not those methods' own minima or saddles. RPBE has no dispersion term, so can put a state that dispersion binds, as it does a large adsorbed molecule, far too high. Short launches in RPBE start each run, seed its spins, and print the charges of r²SCAN+rVV10's orbitals, which they then hold still. Their energies and forces, of which VASP can warn, aren't used. HSE06's exact exchange is on VASP's coarser grid (PRECFOCK = Fast), which by an estimate puts about 1% of such cases off by 0.02 to 0.05 eV, or over 10% of a small value.", "search": "Paths were searched with the potential PET-MAD (PET-MAD-S 1.6, learned from r²SCAN without spin), with D3(BJ) added. From 5 choices of reacting atoms it relaxed 101 poses with the bonds half made, tried to climb from 17 of them to saddles, and drove the bonds from 10 other starts, and found 11 paths, repeats included. The choices were of these sorts: end on; side on. 4 of the lowest paths were then tried in DFT. The record gives one that runs downhill from the gas if there is one, and otherwise the lowest, preferring those without side reactions. Each saddle has a negative curvature in DFT, and was followed down on both sides. A lower path, or another reaction altogether, may exist. Any barrier between the gas and the path's start wasn't searched for in DFT. Beside those counts, a second search from 40 new starts, with another learned potential, offered DFT no further path. Paths that begin after some other reaction were refused.", "zero_point_terms": "They are harmonic, from the vibrations of 11 atoms at and around the reacting bonds, with all the others held. DFT's are from central differences of 0.03 Å, which soften the turning of an X–H, so that a free H₂'s or HF's reads up to about 200i cm⁻¹. "}, "known_errors": ["Where 17 saddles from the same search were set against experiments, mostly for small molecules on silicon and metals, r²SCAN+rVV10's energy from the gas was off by 0.38 eV on average (70% of their mean size), and too low in 16. Against seven measured activation energies of eliminations from silanes, halodisilanes and germanes in the gas, r²SCAN+rVV10 with zero-point terms was off by 0.18 eV on average (8%), and missed our mark on the changes between like reactions (0.28 eV off, or about 100% of their mean size). On those molecules ωB97M-V (7%) and CCSD(T) (5%) met our marks. The highest step of one atom's removal didn't predict the measured activation energies of eight whole etches of Si and SiO₂, and missed our mark. Three of those, all by halogens or their atoms, had a stage for which no path to a stable product was found, and the other five were off by 0.8 eV on average (about 80%). These checks, and any counts of repeated searches, are from calculations in our DFT code, another code. The quickest 26 of 28 steps that were searched afresh in both codes had the same sort of outcome, though in one a search found only a part of the path. Their r²SCAN+rVV10 barriers and other energies differed by a mean 0.018 eV (under 2%), and by at most 0.05 eV but for two reaction energies (0.13 and 0.28 eV), whose searches probably found different products. The other 2 weren't compared.", "In a random 44 steps with a whole barrier, a harder search from another seed moved that by a mean 0.04 eV (3%), and lowered no highest saddle by over 0.05 eV, but in two it found only a barrier 0.3 or 0.5 eV (5 or 48%) higher. Of eight with a partial or stray path, it lowered one by 1.05 eV (75% of those barriers' mean). Of 11 with no barrier, it gave a saddle in one. ", "Energies are electronic ones, extrapolated to no smearing, with no zero-point, thermal or entropy terms and no spin–orbit coupling. They hold for this slab and coverage, and the slab's size wasn't varied for this case.", "A surface that earlier steps prepared may not be in its lowest form. ", "Only this bond was searched, so the etchant may react more easily at another. "], "doubts": ["Some of these results are doubtful; see the notes after them."], "reacting_bonds": {"mechanism_searched": "A search for the cleavage of just this bond found no path from the whole etchant and surface. So this one asked only for one Cl–Cl bond's parting beside it, and the equation tells what followed.", "how_the_search_began": "side on", "bonds_to_break": ["Cl83–Cl84"], "pairs_that_the_search_drew_together": ["Sn49–Cl83", "Si41–Cl84"], "bonds_free_to_break_or_stay": ["Sn49–Si41"]}, "outcome": "One saddle was found on the path.", "values": [{"quantity": "barrier", "definition": "The energy of the saddle less that of the adsorbed complex. The path itself starts 0.63 eV above the latter, and no barrier between those two was calculated.", "eV": {"r²SCAN+rVV10": 0.93, "HSE06-D3(BJ)": 1.05, "rev-vdW-DF2": 0.84, "RPBE": 1.48}, "agreement": "The slab's 3 methods with dispersion span 0.21 eV, or 23% of r²SCAN+rVV10's value.", "zero_point_term_to_add_eV": {"r²SCAN+rVV10": -0.01}}, {"quantity": "saddle's energy from the gas", "definition": "The energy of the saddle less that of the reactants apart. It's negative where the saddle lies below the gas's level.", "eV": {"r²SCAN+rVV10": 0.67, "HSE06-D3(BJ)": 0.81, "rev-vdW-DF2": 0.58, "RPBE": 1.58}, "agreement": "The slab's 3 methods with dispersion agree on the sign, and span 0.23 eV, or 34% of r²SCAN+rVV10's value. RPBE, without dispersion, has the same sign as r²SCAN+rVV10.", "zero_point_term_to_add_eV": {"r²SCAN+rVV10": 0.01}}, {"quantity": "reverse barrier", "definition": "The energy of the saddle less that of the path's end.", "eV": {"r²SCAN+rVV10": 2.9, "HSE06-D3(BJ)": 2.85, "rev-vdW-DF2": 2.56, "RPBE": 2.47}, "agreement": "The slab's 3 methods with dispersion span 0.34 eV, or 12% of r²SCAN+rVV10's value.", "zero_point_term_to_add_eV": {"r²SCAN+rVV10": -0.04}}, {"quantity": "largest rise", "definition": "Each method's own largest rise from one state to a later one, between the reactants and the products, among the states that it calculated. In r²SCAN+rVV10 it's from the adsorbed complex to the saddle.", "eV": {"r²SCAN+rVV10": 0.93, "HSE06-D3(BJ)": 1.05, "rev-vdW-DF2": 0.84, "RPBE": 1.58}, "agreement": "The slab's 3 methods with dispersion span 0.21 eV, or 23% of r²SCAN+rVV10's value.", "zero_point_term_to_add_eV": {"r²SCAN+rVV10": -0.01}}, {"quantity": "adsorption energy", "definition": "The energy of the adsorbed complex less that of the reactants apart. It's negative where the gas binds, before it reacts. Only places near the reacting sites were searched.", "eV": {"r²SCAN+rVV10": -0.26, "HSE06-D3(BJ)": -0.24, "rev-vdW-DF2": -0.25, "RPBE": 0.1}, "agreement": "The slab's 3 methods with dispersion agree on the sign, and span 0.02 eV, or 8% of r²SCAN+rVV10's value. RPBE, without dispersion, has the opposite sign to r²SCAN+rVV10.", "zero_point_term_to_add_eV": {"r²SCAN+rVV10": 0.01}}, {"quantity": "reaction energy", "definition": "The energy of the path's end less that of the reactants apart. It's negative where the step releases energy. The product is the minimum in which this path ends, and may not be the lowest.", "eV": {"r²SCAN+rVV10": -2.23, "HSE06-D3(BJ)": -2.04, "rev-vdW-DF2": -1.97, "RPBE": -0.88}, "agreement": "The slab's 3 methods with dispersion agree on the sign, and span 0.26 eV, or 12% of r²SCAN+rVV10's value. RPBE, without dispersion, has the same sign as r²SCAN+rVV10.", "zero_point_term_to_add_eV": {"r²SCAN+rVV10": 0.04}}], "rate_constants": {"about": "log₁₀ of rates in s⁻¹ over one saddle at one site, by harmonic transition-state theory. Each takes its method's energies, and r²SCAN+rVV10's quantum vibrations of the atoms that the zero-point terms cover, with those under 50 cm⁻¹ raised to that. The spread is that of the methods with dispersion. It isn't the whole error, since tunnelling, other paths, anharmonic motion and the other atoms' entropy are left out. None is given where a barrier is too low for the theory, or from a molecule that the method binds by under 3kT. They haven't been checked against measurements, and aren't rates of growth or etching.", "tables": [{"of": "From the gas over the saddle. It's for a free site and an ideal gas at 1 Torr, and holds while adsorbed molecules mostly desorb again. None is given where they would mostly fill the site.", "rates": [{"celsius": 25, "log10_per_second": {"r²SCAN+rVV10": -9.6, "HSE06-D3(BJ)": -12.0, "rev-vdW-DF2": -8.2, "RPBE": -25.1}, "spread_in_decades": 3.8}, {"celsius": 250, "log10_per_second": {"r²SCAN+rVV10": -4.5, "HSE06-D3(BJ)": -5.8, "rev-vdW-DF2": -3.7, "RPBE": -13.3}, "spread_in_decades": 2.1}, {"celsius": 600, "log10_per_second": {"r²SCAN+rVV10": -1.6, "HSE06-D3(BJ)": -2.4, "rev-vdW-DF2": -1.1, "RPBE": -6.9}, "spread_in_decades": 1.3}]}, {"of": "From the adsorbed complex over the saddle. The molecule can desorb instead, so this doesn't rank gases by how readily they react.", "rates": [{"celsius": 25, "log10_per_second": {"r²SCAN+rVV10": -3.7, "HSE06-D3(BJ)": -5.8, "rev-vdW-DF2": -2.2, "RPBE": null}, "spread_in_decades": 3.6}, {"celsius": 250, "log10_per_second": {"r²SCAN+rVV10": 3.0, "HSE06-D3(BJ)": 1.8, "rev-vdW-DF2": 3.8, "RPBE": null}, "spread_in_decades": 2.0}, {"celsius": 600, "log10_per_second": {"r²SCAN+rVV10": 6.5, "HSE06-D3(BJ)": null, "rev-vdW-DF2": 7.0, "RPBE": null}}]}, {"of": "Backwards from the path's end over the saddle.", "rates": [{"celsius": 25, "log10_per_second": {"r²SCAN+rVV10": -35.5, "HSE06-D3(BJ)": -34.6, "rev-vdW-DF2": -29.7, "RPBE": -28.2}, "spread_in_decades": 5.8}, {"celsius": 250, "log10_per_second": {"r²SCAN+rVV10": -14.5, "HSE06-D3(BJ)": -14.0, "rev-vdW-DF2": -11.2, "RPBE": -10.4}, "spread_in_decades": 3.3}, {"celsius": 600, "log10_per_second": {"r²SCAN+rVV10": -3.4, "HSE06-D3(BJ)": -3.1, "rev-vdW-DF2": -1.4, "RPBE": -0.9}, "spread_in_decades": 2.0}]}]}, "states": {"about": "All of these are r²SCAN+rVV10's, unless a key names another method. An atom's number is its place in the cell, and a bonded neighbour is any atom within about 1.3 times the sum of the covalent radii, which at a saddle can be a mere contact. Energies count from the surface before the step, with any arriving gas far away. An imaginary wavenumber is from DFT's curvature along a direction that the optimiser's model gave, so its size is roughly a lower limit. A slab's gap and edges are those of the whole thin slab at its k-points, surface states and underside included, so they aren't the material's own. Those points omit Γ, so they can overstate even the slab's gap, and serve only to compare states. Where a molecule has no bound empty level, its LUMO is a state of its box. The dipole is the whole cell's, and is positive where its positive end is on top. Bader's charges are left out where their basins were doubtful, and on a slab with covalent bonds between like atoms, where their signs can mislead. Hirshfeld's are on another scale, and are usually several times smaller. ", "in_order": [{"state": "the surface before the step", "is": "a minimum", "lengths_Å": {"Sn49–Si41": 2.66}, "bonded_neighbours_Å": {"Si41": "Si50 2.35, Si34 2.35, Si37 2.39, Sn49 2.66", "Sn49": "Cl81 2.36, Cl73 2.48, Cl82 2.78, Si48 2.59, Si41 2.66"}, "hirshfeld_charges_e": {"Si41": -0.02, "Sn49": 0.33}, "gap_eV": {"r²SCAN+rVV10": 1.34, "HSE06-D3(BJ)": 1.77}, "band_edges_from_the_vacuum_eV": {"r²SCAN+rVV10": {"highest_filled": -6.19, "lowest_empty": -4.85}, "HSE06-D3(BJ)": {"highest_filled": -6.5, "lowest_empty": -4.73}}, "dipole_e_Å": -0.73}, {"state": "the arriving gas", "is": "a molecule of Cl₂", "lengths_Å": {"Cl83–Cl84": 1.99}, "bonded_neighbours_Å": {"Cl83": "Cl84 1.99", "Cl84": "Cl83 1.99"}, "hirshfeld_charges_e": {"Cl83": 0.0, "Cl84": 0.0}, "homo_lumo_gap_eV": {"r²SCAN+rVV10": 3.5, "HSE06-D3(BJ)": 4.8}}, {"state": "the adsorbed complex", "is": "a minimum off the path, the lowest that was found with the gas whole, which may lie at another site", "energy_eV": -0.26, "lengths_Å": {"Cl83–Cl84": 2.01, "Cl83–Cl81": 2.99, "Cl83–Cl82": 3.48}, "bonded_neighbours_Å": {"Cl81": "Sn49 2.38", "Cl82": "Si52 2.09, Sn49 2.78", "Cl83": "Cl84 2.01", "Cl84": "Cl83 2.01"}, "hirshfeld_charges_e": {"Cl81": -0.17, "Cl82": -0.01, "Cl83": -0.02, "Cl84": -0.03}, "gap_eV": {"r²SCAN+rVV10": 1.33, "HSE06-D3(BJ)": 1.76}, "dipole_e_Å": -0.83}, {"state": "the path's start", "is": "a minimum", "energy_eV": 0.38, "lengths_Å": {"Cl83–Cl84": 2.0, "Sn49–Cl83": 4.34, "Si41–Cl84": 4.52, "Sn49–Si41": 2.69}}, {"state": "the saddle", "is": "a saddle", "energy_eV": 0.67, "lengths_Å": {"Cl83–Cl84": 2.08, "Sn49–Cl83": 4.34, "Si41–Cl84": 3.52, "Sn49–Si41": 2.78}, "bonded_neighbours_Å": {"Si41": "Si50 2.36, Si34 2.39, Si37 2.42, Sn49 2.78", "Sn49": "Cl73 2.38, Cl81 2.41, Cl84 2.68, Cl82 2.91, Si48 2.56, Si41 2.78", "Cl83": "Cl84 2.08", "Cl84": "Cl83 2.08, Sn49 2.68"}, "hirshfeld_charges_e": {"Si41": 0.0, "Sn49": 0.28, "Cl83": -0.02, "Cl84": 0.04}, "gap_eV": {"r²SCAN+rVV10": 0.82, "HSE06-D3(BJ)": 1.3}, "dipole_e_Å": -0.7}, {"state": "the path's end", "is": "a minimum", "energy_eV": -2.23, "lengths_Å": {"Cl83–Cl84": 3.28, "Sn49–Cl83": 2.35, "Si41–Cl84": 2.13, "Sn49–Si41": 4.4}, "bonded_neighbours_Å": {"Si41": "Cl84 2.13, Si34 2.32, Si50 2.33, Si37 2.38", "Sn49": "Cl73 2.35, Cl83 2.35, Cl81 2.36, Cl82 2.77, Cl84 2.83, Si48 2.71", "Cl83": "Sn49 2.35", "Cl84": "Si41 2.13, Sn49 2.83"}, "hirshfeld_charges_e": {"Si41": 0.08, "Sn49": 0.36, "Cl83": -0.2, "Cl84": -0.02}, "gap_eV": {"r²SCAN+rVV10": 1.61, "HSE06-D3(BJ)": 2.07}, "dipole_e_Å": -0.96, "other_bonds_since_the_reactants": "Sn49–Cl84 formed"}]}, "structures": {"about": "Positions in Å of the reacting groups and the atoms that hold them, with the vacuum along +z. The minima and saddles are r²SCAN+rVV10's. The slab is periodic in its plane, so two bonded atoms may be printed a cell apart.", "the path's start": "Si34 2.74 8.16 12.49; Si37 5.39 5.40 12.37; Si41 4.12 6.78 13.86; Si48 1.23 3.85 13.59; Sn49 2.55 5.15 15.31; Si50 5.99 7.67 14.95; Cl73 0.48 5.86 16.19; Cl81 2.58 3.41 16.99; Cl82 5.25 4.57 16.33; Cl83 1.78 6.16 19.46; Cl84 3.21 6.89 18.28", "the saddle": "Si34 2.74 8.17 12.50; Si37 5.36 5.42 12.41; Si41 4.11 6.82 13.92; Si48 1.25 3.86 13.60; Sn49 2.46 5.17 15.43; Si50 6.04 7.70 14.97; Cl73 0.22 5.69 16.07; Cl81 2.48 3.46 17.13; Cl82 5.16 4.52 16.27; Cl83 2.39 7.27 19.23; Cl84 3.06 7.02 17.27", "the path's end": "Si34 2.75 8.26 12.25; Si37 5.34 5.37 12.32; Si41 4.17 7.01 13.59; Si48 1.32 3.86 14.01; Sn49 1.99 4.58 16.54; Si50 5.98 7.73 14.87; Cl73 -0.27 5.13 16.83; Cl81 2.65 2.61 17.67; Cl82 4.69 4.54 15.95; Cl83 2.78 6.03 18.22; Cl84 2.63 6.90 15.06"}, "notes_on_the_results": {"doubts": ["The layer is crowded, with a Cl of the reacting atom 3.11 Å from another atom's, and the energies include that strain or its relief.", "The path's start lies 0.63 eV above the adsorbed complex. No path up to it was converged, so a higher saddle may lie there."]}, "run_times": ["r²SCAN+rVV10 relaxation in VASP, with the learned potential PET-MAD choosing the steps, 2 runs (80 atoms): 645 to 1,902 s each on 16 vCPUs (AMD EPYC).", "r²SCAN+rVV10 single point in VASP, after a rough start in RPBE, 23 runs (80 to 84 atoms): 276 to 1,601 s each on 32 vCPUs (AMD EPYC, Intel Xeon).", "search for the lowest product with the learned potential PET-MAD and D3(BJ), 2 runs (82 to 84 atoms): 215 to 318 s each on 16 vCPUs (AMD EPYC).", "r²SCAN+rVV10 relaxation of a molecule in VASP, with the learned potential PET-MAD choosing the steps (2 atoms): 92 s on 8 vCPUs (AMD EPYC).", "r²SCAN+rVV10 single point of a molecule in VASP, after a rough start in RPBE (2 atoms): 130 s on 8 vCPUs (AMD EPYC).", "r²SCAN+rVV10 relaxation in VASP, with the learned potential PET-MAD choosing the steps, 15 runs (82 to 84 atoms): 257 to 1,913 s each on 32 vCPUs (AMD EPYC, Intel Xeon).", "relaxations with the learned potential PET-MAD and D3(BJ) (82 atoms): 153 s on 8 vCPUs (AMD EPYC).", "search for the step's paths with the learned potential PET-MAD and D3(BJ), 2 runs (84 atoms): 1,648 to 6,243 s each on 16 vCPUs (AMD EPYC).", "starts for a second search with the learned potential PET-MAD and D3(BJ), 2 runs (84 atoms): 174 to 237 s each on 8 vCPUs (AMD EPYC, Intel Xeon).", "searches for saddles and their ends with a learned potential, and not DFT, 2 runs (84 atoms): 196 to 202 s each on one shared H100.", "r²SCAN+rVV10 search for saddles and their ends in VASP, with the learned potential PET-MAD choosing the steps, 2 runs (84 atoms): 38,736 to 41,240 s each on 32 vCPUs (AMD EPYC).", "rev-vdW-DF2 single point of a molecule in VASP, after a rough start in RPBE (2 atoms): 137 s on 8 vCPUs (AMD EPYC).", "RPBE single point of a molecule in VASP, after a rough start in RPBE (2 atoms): 50 s on 8 vCPUs (AMD EPYC).", "HSE06-D3(BJ) single point of a molecule in VASP, after a rough start in RPBE (2 atoms): 31 s on 8 vCPUs (AMD EPYC).", "rev-vdW-DF2 single point in VASP, after a rough start in RPBE, 11 runs (82 to 84 atoms): 293 to 906 s each on 16 vCPUs (AMD EPYC, Intel Xeon).", "RPBE single point in VASP, after a rough start in RPBE, 11 runs (82 to 84 atoms): 179 to 685 s each on 16 vCPUs (AMD EPYC, Intel Xeon).", "HSE06-D3(BJ) single point in VASP, after a rough start in RPBE, 11 runs (82 to 84 atoms): 700 to 4,308 s each on 32 vCPUs (AMD EPYC).", "r²SCAN+rVV10 force constants by finite differences in VASP, 9 runs (82 to 84 atoms): 4,497 to 8,436 s each on 32 vCPUs (AMD EPYC, Intel Xeon).", "r²SCAN+rVV10 force constants by finite differences in VASP (2 atoms): 271 s on 8 vCPUs (AMD EPYC).", "search for open lines to the bond with the learned potential PET-MAD and D3(BJ) (84 atoms): 399 s on 16 vCPUs (Intel Xeon).", "r²SCAN+rVV10 search for a direct attack in VASP, with the learned potential PET-MAD choosing the steps (84 atoms): 6,336 s on 32 vCPUs (AMD EPYC).", "first guesses at the step's saddles with the learned potential PET-MAD and D3(BJ) (84 atoms): 202 s on 16 vCPUs (AMD EPYC).", "relaxations with a learned potential, and not DFT (84 atoms): 58 s on one shared H100.", "checks of the proposed structures with the learned potential PET-MAD and D3(BJ) (84 atoms): 14 s on 8 vCPUs (Intel Xeon).", "search for an intact product with the learned potential PET-MAD and D3(BJ) (84 atoms): 360 s on 16 vCPUs (AMD EPYC)."]}